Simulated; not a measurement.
{"formula": "La8MgCo4", "space_group": "C2/m", "property": "Bader charges", "method": {"name": "r²SCAN, with Bader's analysis of the density", "program": "our DFT code", "known_error": "In our tests on over 100 crystals, our DFT code's and VASP's mean charges of an element differed by 0.01 e in the median, and by about 0.3 e at most, in perchlorates, where our DFT code's match a calculation with all the electrons."}, "notes": ["Sites are numbered by element in the order of the structure's list, and are given only where an element's atoms differ by 0.05 e or more.", "A Bader charge is not an oxidation state: in a salt it's usually smaller, and in an alloy it also counts how the atoms share the space.", "Our own script averages the atoms' charges, and gives any maximum of the density on a bond between two like atoms of a non-metal or metalloid to those atoms.", "Electrons between the atoms, as in an electride, count as an atom's unless the density has a maximum there.", "The remaining notes are on the crystal's structure and ground state.", "r²SCAN puts the magnetic metals Cr, Fe and Co too low in energy beside many of their compounds, so one that has been made can seem unstable, most of all where that element is among its competing phases."], "structure": {"cell": {"a": 19.341, "b": 4.104, "c": 13.374, "beta": 132.91}, "sites": [["La", "4i", 0.0497, 0, 0.7364], ["La", "4i", 0.2977, 0, 0.93], ["La", "4i", 0.3525, 0, 0.6717], ["La", "4i", 0.3549, 0, 0.407], ["Mg", "2a", 0, 0, 0], ["Co", "4i", 0.1446, 0, 0.4651], ["Co", "4i", 0.337, 0, 0.1824]], "relaxed_in": "r²SCAN", "starting_structure": "a calculated one from the Alexandria database"}, "values": {"mean_charges_e": {"La": 0.88, "Mg": -0.92, "Co": -1.53}, "charges_of_unlike_sites_e": {"La1": 0.82, "La2": 0.95, "La3": 0.92, "La4": 0.83}, "mean_basin_volumes_Å3": {"La": 30.1, "Mg": 48.3, "Co": 25.0}}, "ground_state": {"method": "r²SCAN", "program": "our DFT code", "energy_above_hull_meV_per_atom": 105, "magnetic_order": "none"}, "run_times": {"this_property": ["Our DFT code, r²SCAN single point with Bader charges (13 atoms, 240 k-points): 43 s on 16 vCPUs (AMD EPYC)."]}}